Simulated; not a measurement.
{"formula": "Ti2AlO", "space_group": "P6_3/mmc", "property": "barrier to an atom's migration", "of": {"atom": "O", "mechanism": "interstitial", "path": "the easiest"}, "method": {"name": "r²SCAN in a supercell, on paths from nudged elastic bands in the learned potential PET-MAD", "program": "The DFT code, with UPET 0.3.1 and ASE 3.30 for the paths", "known_error": ""}, "notes": ["The barrier is the least energy, above the lowest form of one isolated interstitial, at which the hops that were found join into an endless path. The energy to make the interstitial, its binding to other defects, and zero-point motion are left out.", "The supercell has 72 atoms and repeats every 8.7 Å, with the crystal's lattice held. The interstitial is neutral, since the crystal is a metal.", "The potential's own figures and the hops' lengths come from structures that the learned potential PET-MAD relaxed and DFT didn't. The potential was trained on r²SCAN.", "The search follows a limited number of forms and hops, and can miss a lower path.", "Fixed settings of the search for hops, unless a run says otherwise: BFGS relaxes the defect's forms to 0.015 eV/Å or for 150 steps, whichever comes first. Each hop is first relaxed halfway along, in up to 5 of the roomiest ways past the atoms in between. Only hops that may bear on a barrier, and a few more, get a band, by one of those ways. Another way gets one only if its middle lies below that band's top, so a lower way can be missed. A band starts with 5 to 9 images between its ends, and has springs of 1 eV/Å² and the improved tangent. FIRE moves it to 0.3 eV/Å or for 25 steps, and then, with its top image climbing and looser limits for the others, to 0.04 eV/Å or for 80 steps. A band that passes a resting place is split there. A top image that hasn't settled is then moved on its own, by BFGS. A hop is given up if its ends relax to other places, if over 0.12 eV/Å is left on its top image, or if an atom jumps over 2.2 Å between images. In a larger cell BFGS relaxes each form and saddle to 0.01 eV/Å or for 110 steps, with a saddle kept from moving along its unstable mode, or along its band if none is found. It counts as lost there if its fastest atom's distance to one of its 4 nearest neighbours changes by over 0.3 Å. Any band still running 120 minutes into the search is stopped, and so is any relaxation at 180 minutes.", "Fixed settings of the denser bands in PET-MAD: up to 12 hops that still have no saddle, and may decide the easiest path or the barrier that was asked for, get such bands from two starts, and keep the lower. Those have 7 to 35 images between their ends, whatever number the run has set, and springs of 5 eV/Å². FIRE moves them whole for up to 250 steps, and only then do their top images climb, by BFGS. They are given up 220 minutes into the search, and in this potential the search's other two limits on time are 180 minutes longer than usual.", "Fixed settings of DFT's correction of a hop: it takes up to 10 quasi-Newton steps, which start from the potential's force constants and move no atom over 0.2 Å. They end once the next is predicted to change the energy by under 0.02 eV, or 0.06 after the last that is allowed, and that change is added. A saddle whose first forces reach 0.15 eV/Å (rms) is also tested by a step off it, if any step is left."], "caution": "Some of these results are doubtful; see the notes after them.", "structure": {"cell": {"a": 2.892, "c": 14.132}, "sites": [["Ti", "4f", "1/3", "2/3", 0.5937], ["Al", "2c", "1/3", "2/3", 0.25], ["O", "2a", 0, 0, 0]], "relaxed_in": "r²SCAN", "starting_structure": "a calculated one, made by putting other elements into a structure from the Materials Project or the Crystallography Open Database and relaxing it with the learned potential PET-OMat"}, "values": {"barrier_eV": 1.1, "path_crosses_the_crystal": "in the ab plane", "hops_calculated_in_DFT": [{"between": "form A and form C", "length_Å": 1.71, "saddle_above_the_lowest_form_eV": 1.1}, {"between": "form A and form C", "length_Å": 3.36, "saddle_above_the_lowest_form_eV": 1.1}], "energy_above_the_lowest_form_eV": {"form B": 0.0, "form A": 0.13}, "neighbours_of_the_moving_atom": {"at_the_limiting_saddle": "1 Al at 1.82 Å and 2 Ti at 1.91 Å", "nearest_other_atom_there": "Ti at 2.37 Å", "nearest_Al_there_had_they_not_moved": "1.66 Å"}, "by_the_learned_potential_alone": {"barrier_without_size_correction_eV": 1.07, "energies_along_the_limiting_hop_without_size_correction_eV": [0.0, 0.2, 0.72, 1.07, 0.92, 0.51, 0.29], "limiting_hop_bows_by_Å": 0.0}}, "ground_state": {"method": "r²SCAN", "program": "dft", "energy_above_hull_meV_per_atom": 64, "magnetic_order": "none"}, "notes_on_the_results": {"notes": ["As the potential relaxes it in this supercell, without DFT, the interstitial can rest in several forms. Form A is at (0.33, 0.67, 0.14), with 1 Al at 1.77 Å and 3 Ti at 1.94 Å. Form B, which is 0.10 eV higher, is at (0.67, 0.33, 0.25), with 3 Al at 1.90 Å and 2 Ti at 2.07 Å. Form C, which is 0.29 eV higher, is at (0.00, 0.00, 0.17), with 3 Ti at 2.00 Å and 3 Al at 2.11 Å.", "The potential's figures are counted from its own lowest form, which it puts 0.10 eV below the one that is lowest in r²SCAN.", "The search found no way from form B onto the endless path that is as low as the path itself, whose forms lie about 0.1 eV or more above that one. That difference is part of the barrier, which therefore suits interstitials that have had time to settle among their forms. One that is already on the path moves more easily.", "The barrier isn't corrected for the strain between the defect and its periodic copies, which is often worth 0.1 eV. The potential's correction, from a cell of 288 atoms (16.6 Å), wasn't applied, since the potential misses r²SCAN's energy for a form or saddle here by over 0.2 eV. The potential's own barrier is about the same in both cells, at 1.07 and 1.04 eV.", "On the potential's interstitial and saddle, r²SCAN found forces of 0.18 eV/Å (rms). Relaxing them in r²SCAN moved atoms by up to 0.10 Å. That took 1 step for the interstitial and 1 step for the saddle.", "Of 25 candidate hops, the potential has a finished band for 20. The search dropped 4 of the 25 beforehand, for lying over about 5 eV halfway or for sliding to another resting place. With no correction for the cell's size, it has the limiting hop's top at 1.07 eV. The lowest hops that this calculation left to the potential are one from form B to form A, of 2.25 Å, with its top at 1.71 eV; one from form B to form C, of 2.00 Å, at 1.71 eV; one from form A to form C, of 3.11 Å along ⟨2 −2 1⟩, at 1.73 eV. Those with no finished band include one from form A to form A, of 4.38 Å along ⟨1 −1 1⟩, whose roughly relaxed middle lies at 4.98 eV.", "No barrier is given for all three directions, since DFT didn't settle the saddle in 10 steps from the learned potential's structure.", "In the supercell the potential has 1.07 eV for the saddle that limits its own easiest path, and on the same structures, with no atom moved, a second potential, PET-OMat, has 1.02 eV."]}, "run_times": {"this_property": ["The learned potential PET-MAD, relaxations and nudged elastic bands for an interstitial's hops, then single points of the smaller cell in PET-OMat (73 atoms, at least 20 paths, minima and saddles relaxed again with 289 atoms): 78 min on 16 vCPUs (AMD EPYC).", "The learned potential PET-MAD, finite-difference Hessian to precondition DFT's steps, 4 runs (73 atoms): 46 to 55 s each on 4 vCPUs, summing to 3.3 min.", "r²SCAN single point, 10 runs (73 atoms, 75 k-points): 27 s to 2.7 min each on 16 vCPUs, summing to 16 min.", "Together these used 25 vCPU-hours."]}}